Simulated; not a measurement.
{"formula": "ScNiAl", "space_group": "Pnma", "property": "relaxed structure and formation energy", "method": {"name": "r²SCAN", "program": "dft", "known_error": "On alloys and other crystals with few anions or none in our tests, it missed measured formation enthalpies by 0.05 eV per atom and volumes by 1.5% on average. Its competing phases and elements may have used any of our builds. Put on one zero, their energies agreed within 0.13 meV per atom in nine of ten, but about one magnetic run in fifty ended in another state."}, "notes": ["A learned potential took the relaxation's first steps, and DFT finished it. No distortion of lower symmetry was looked for, except any that an order of spins or orbitals brings, so the crystal may be unstable against one.", "The hull is built from a list of measured and predicted phases of these elements, in the same method. Most of those were relaxed by a learned potential and then loosely by DFT, which in a few left the potential's cell as it was.", "In our tests the cohesive energies of 22 transition metals missed by 0.4 eV per atom on average, and a compound carries its elements' errors in proportion.", "The states at the Fermi level are averaged over about 0.1 eV.", "The formation energy is relative to hcp Sc (ferromagnetic in r²SCAN, unlike the real metal; the moments lower that metal by about 40 meV per Sc atom), ferromagnetic fcc Ni and fcc Al."], "structure": {"cell": {"a": 6.268, "b": 4.122, "c": 7.321}, "sites": [["Sc", "4c", 0.0317, 0.25, 0.177], ["Ni", "4c", 0.2625, 0.25, 0.8786], ["Al", "4c", 0.1439, 0.25, 0.5592]], "relaxed_in": "r²SCAN", "before_relaxation": {"source": "a calculated one from the Open Quantum Materials Database", "space_group": "Pnma", "cell": {"a": 6.268, "b": 4.117, "c": 7.393}, "sites": [["Sc", "4c", 0.0338, 0.25, 0.1764], ["Ni", "4c", 0.2609, 0.25, 0.8742], ["Al", "4c", 0.1436, 0.25, 0.5567]]}}, "values": {"formation_energy_eV_per_atom": -0.648, "energy_above_hull_meV_per_atom": 0, "cohesive_energy_eV_per_atom": 4.74, "band_gap_eV": 0.0, "states_at_fermi_level_per_eV_per_atom": 0.45, "unenhanced_sommerfeld_coefficient_mJ_per_K2_per_mol_of_atoms": 1.06, "density_g_per_cm3": 4.59, "volume_Å3_per_atom": 15.76, "magnetic_order": "none", "dimensions_of_bonding": 3, "is_polar": false, "nearest_neighbours_Å": {"Ni–Al": 2.43, "Sc–Ni": 2.62}, "neighbours": {"Sc": "5 Ni (1 at 2.62, 2 at 2.80 and 2 at 2.84 Å), 6 Al at 2.89 to 3.03 Å and 4 Sc (2 at 3.31 and 2 at 3.33 Å)", "Ni": "4 Al (1 at 2.43, 1 at 2.45 and 2 at 2.52 Å) and 5 Sc (1 at 2.62, 2 at 2.80 and 2 at 2.84 Å)", "Al": "4 Ni (1 at 2.43, 1 at 2.45 and 2 at 2.52 Å), 2 Al at 2.87 Å and 6 Sc at 2.89 to 3.03 Å [distorted cuboctahedron]"}, "shortest_distances_of_other_pairs_Å": {"Ni–Ni": 3.66}, "lowest_mixture_of_other_formulas": [{"formula": "Sc2Ni2Al", "space_group": "Immm", "share_of_atoms": 0.556, "formation_energy_eV_per_atom": -0.59, "structure_is_by_analogy": true}, {"formula": "ScNiAl2", "space_group": "Cmcm", "share_of_atoms": 0.444, "formation_energy_eV_per_atom": -0.686, "structure_is_from": "the Materials Project"}], "energy_above_that_mixture_meV_per_atom": -15}, "notes_on_the_results": {"notes": ["Another structure of this formula, one built by analogy with a form of LuNiAl, in space group P-62m, lies 12 meV per atom above the crystal.", "The relaxed crystal is itself among the listed phases, one from our own calculations.", "No lower state came from starting with parallel or opposed spins."]}, "run_times": {"relaxation_and_ground_state": ["The learned potential PET-OMat, first guess at the structure, which DFT may not use (12 atoms): 11 s on 4 vCPUs (AMD EPYC).", "r²SCAN single point, 9 runs (12 atoms): from 11 s (168 k-points, light settings) to 26 s (168 k-points, spin-polarised, light settings) on 4 vCPUs (AMD EPYC), summing to 2.7 min.", "r²SCAN single point, 3 runs (spin-polarised, light settings): from 9 s (12 atoms, 168 k-points) to 23 s (24 atoms, 96 k-points) on 16 vCPUs (AMD EPYC), summing to 54 s.", "r²SCAN relaxation (12 atoms, 210 k-points, 5 steps): 12 s on 16 vCPUs (AMD EPYC).", "r²SCAN single point with band energies (12 atoms, 224 k-points, bands at 220 k-points): 15 s on 16 vCPUs (AMD EPYC).", "Together these used 33 vCPU-minutes."]}}